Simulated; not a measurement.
{"formula": "MgSc2Zr3N6", "space_group": "C2/m", "property": "electric field gradients and quadrupole couplings", "method": {"name": "r²SCAN", "program": "dft", "known_error": "In our tests on 74 crystals, 83 quadrupole couplings of various elements lay typically 10% from the measured ones, and within 25% four times in five, though small ones can be far off."}, "caution": "Some of these results are doubtful; see the notes after them.", "structure": {"cell": {"a": 13.958, "b": 3.205, "c": 6.395, "beta": 103.09}, "sites": [["Mg", "2a", 0, 0, 0], ["Sc", "4i", 0.3345, 0, 0.6686], ["Zr", "2c", 0, 0, 0.5], ["Zr", "4i", 0.3353, 0, 0.166], ["N", "4i", 0.1673, 0, 0.0824], ["N", "4i", 0.1663, 0, 0.584], ["N", "4i", 0.4996, 0, 0.253]], "relaxed_in": "r²SCAN", "starting_structure": "a calculated one from the Alexandria database"}, "values": {"sites": null}, "ground_state": {"method": "r²SCAN", "program": "dft", "energy_above_hull_meV_per_atom": 19, "magnetic_order": "none"}, "notes_on_the_results": {"notes": ["The gradients are for atoms at rest. Vzz is the tensor's principal value of largest size, in 10²¹ V/m², and η its asymmetry. C_Q is the size of eQVzz/h, for ⁴⁵Sc, which has spin 7/2 and Q = −220 mb (Stone, IAEA, INDC(NDS)-0833, 2021). A site's number counts its element's sites in the structure's order. None is given as a value, since a gradient at Sc didn't settle.", "The gradient at Sc didn't settle, since its Vzz of about +0.23 changes by 0.06 on a coarser mesh of k-points.", "Vzz at other sites: Mg +0.05, Zr1 +0.75, Zr2 +0.17, N1 +0.42, N2 −0.09, N3 −0.51. Vzz at Zr2 and N2 is unsure, since it changes much with the k-points.", "At another element's site that isn't called unsure, a coarser mesh of k-points may change the gradient by up to a quarter, or by 0.04 × 10²¹ V/m² where it is small."]}, "run_times": {"this_property": ["r²SCAN single point with electric field gradients, 2 runs (12 atoms): 11 s (648 k-points) and 18 s (1,440 k-points) on 16 vCPUs (AMD EPYC)."]}}